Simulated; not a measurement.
{"subject": "Zn₂SnO₄ with Ge on 6.25% of the Sn sites (7.7×10²⁰ cm⁻³)", "series": ["Dopants on 6.25% of the Sn sites of Zn₂SnO₄ (7.7×10²⁰ cm⁻³)", "Ge on Sn in Zn₂SnO₄"], "host": {"name": "Zn₂SnO₄", "space_group": "P4_122", "conventional_vectors_ang": {"a": [6.133, 0.0, 0.0], "b": [0.0, 6.133, 0.0], "c": [0.0, 0.0, 8.615]}, "about": "Its lattice was relaxed beforehand in our DFT code, with r²SCAN. It's an inverse spinel with its octahedral Zn and Sn ordered.", "conduction_edge_at": "Γ", "valence_edge_at": "0.56 of the way from Γ to Z"}, "cell": {"about": "One neutral dopant in a periodic cell with the undoped lattice, so the dopants form an ordered array, all of them substitutional, with no pairs, clusters or compensating defects. It doesn't show whether so much can be dissolved, or how much of it would be active in a real sample. In particular, one neutral dopant can't form a negative DX centre by taking another's electron.", "formula": "Zn32Sn15O64Ge", "nearest_dopants_apart_ang": 12.2, "vectors_ang": [[6.133, 6.133, 8.615], [6.133, -6.133, -8.615], [-6.133, 6.133, -8.615]]}, "structure": {"method": "r²SCAN in VASP 6.6.1 (our patched build), on a k-mesh of 3×3×3, through Γ, with our own optimiser. PBEsol first relaxed 6 starts with no symmetry in a cell of 56 atoms: the dopant on its site, with its neighbours moved out or in, with a bond broken in either of two ways, and shaken. r²SCAN then relaxed the lowest few there, each with the symmetry that it nearly had, and the best once more with no symmetry and a bond stretched. The lowest, and up to three others that might be lower at this concentration, were then relaxed in this cell. A form with less symmetry is taken only if it's lower by about 0.03 eV. In r²SCAN, a dopant whose valence differs from the replaced atom's began with a moment, and unless one is given lost it, or was lower without it. A hybrid's own relaxation, which wasn't run, might trap a carrier that this leaves free.", "site": "Sn site, beside 6 O", "point_group": "2", "keeps_the_site's_symmetry": true, "dopant's_move_ang": 0.02, "bonds_ang": ["O 1.884", "O 1.884", "O 1.942", "O 1.942", "O 1.987", "O 1.987"], "the_replaced_atom's_bonds_ang": ["O 2.035", "O 2.035", "O 2.080", "O 2.080", "O 2.112", "O 2.112"], "atoms_near_the_dopant_ang": ["Ge 0.000 0.000 0.000", "O 1.376 -1.287 0.019", "O -1.376 -1.287 -0.019", "O 0.097 0.120 1.936", "O -0.097 0.120 -1.936", "O 1.394 1.415 0.051", "O -1.394 1.415 -0.051", "Zn -3.024 -0.070 0.025", "Zn 3.024 -0.070 -0.025", "Zn 1.638 -1.445 2.113", "Zn -1.638 -1.445 -2.113", "Sn 1.599 1.601 2.114", "Sn -1.599 1.601 -2.114", "Zn -1.483 -2.956 1.064", "Zn 1.483 -2.956 -1.064", "Zn -1.498 0.104 3.189", "Zn 1.498 0.104 -3.189", "Zn -1.503 3.103 1.071", "Zn 1.503 3.103 -1.071", "O 2.981 0.108 2.078", "O -2.981 0.108 -2.078", "O 0.147 -3.025 2.238", "O -0.147 -3.025 -2.238", "O 3.139 0.115 -2.105", "O -3.139 0.115 2.105", "O 0.134 3.109 2.232", "O -0.135 3.109 -2.232"]}, "lattice_strain": {"method": "r²SCAN in VASP 6.6.1 (our patched build): the doped cell's stress, less the undoped cell's and corrected for the plane waves' cutoff and the forces left on its atoms, over the host's stiffness. This is the strain that would free the cell, to first order, averaged over the dopant's orientations. It includes the free carriers' own effect. The bands below are at the undoped lattice, and the gap's further change is the undoped host's under this strain, in r²SCAN.", "known_error": "Against measured lattices, for 17 dopants in Si, Ge, diamond, GaAs, GaSb and two oxides, the median error in the strain over the dopants' density was 0.25 Å³, or 9%, with every sign right, which passed our check. In those oxides, Nb's in SrTiO₃ was 1% too large, and Sn's in In₂O₃ 37% too small. It has no layered host.", "mean_linear_strain_percent": -0.216, "by_axis_percent": {"across c": -0.208, "along c": -0.231}, "linear_strain_over_the_dopants'_density_ang3": -2.79, "gap's_further_change_eV": 0.027}, "bands": {"method": "Each method is a self-consistent run in VASP 6.6.1 (our patched build) on the structure above, with a Gaussian smearing of 0.08 eV and no spin–orbit coupling. Our own script unfolds its orbitals by projecting them on the host's Bloch states. A doped cell's band edge is where most of the weight of the host's edge state has gone, so the dopant's own states may lie in the gap beyond it. Where the dopant splits degenerate states, an edge or valley is the mean of those that fold onto one k-point of the cell. Changes are from the same cell with no dopant, and an edge's own shift is against the mean potential at the cores of the host's atoms beyond the dopant's neighbours. A share on an atom is that of the weight within all the atoms' spheres. Carriers count as free where over half of their orbital (or 35%, if that gives a whole number of them) lies on the host's few states nearest the edge, or nearly all on its nearest dozen, and the edge itself holds some. Two filled orbitals that share one such state evenly count as one. The plane waves reach 430 eV, with the PAW files Ge_d_GW, O_GW, Sn_d and Zn_GW. The array folds host states near the conduction edge onto each other, and the dopant's self-consistent potential mixes them. The scattering potential is the root-mean-square matrix element between those that first become nearly level, about 1.11 eV from the edge and 0.63 Å⁻¹ apart, times the cell's volume. Where a second band is nearly level at the same wavevector, the mean includes the element with it too, which may be zero by symmetry. In the Born approximation the rate of scattering between them goes as its square. It isn't a mobility, and says nothing of scattering between other states. It's left out where the dopant mixes them strongly with further levels.", "known_error": "It missed our check on the differences between one host's dopants. In our tests on F in ZnO and Al in Si, a cutoff of 620 eV with finer grids moved the meta-GGAs' change of gap, Fermi level and mass by at most 1%. For Al in 54 atoms of Si, a finer k-mesh moved HSE06's by 3%, 1% and under 1%. The array's shape matters. For 147 dopants in two shapes of cell, scaled to one concentration, r²SCAN's change of gap differed by a median of 0.012 eV (28% of it), and for one in ten by over 0.04 eV, or more than its own size.", "r²SCAN, a meta-GGA": {"k_mesh": "3×3×3, through Γ", "spin": "It was run without spin.", "outcome": "It gives no free carriers.", "undoped_gap_eV": 2.006, "gap_change_eV": -0.014, "conduction_edge": {"shift_eV": -0.01, "weight_kept_percent": 100, "on_the_dopant_percent": 1.5}, "valence_edge": {"shift_eV": 0.005, "weight_kept_percent": 99, "on_the_dopant_percent": 0.0}, "gap_between_the_cell's_filled_and_empty_bands_at_the_k_points_run_eV": 1.978, "conduction_band_at_the_level_that_one_electron_for_each_dopant_would_reach": {"slope_over_the_undoped_band's": 1.0, "with_only_the_seven_nearest_put_down_to_the_array": 1.0, "with_the_array's_own_slowing": 1.0, "weight_kept_percent": 100, "on_the_dopant_percent": 1.1, "mostly_in_its_shell": "s", "on_the_replaced_atom_when_undoped_percent": 1.3}, "scattering_potential_for_electrons_eV_ang3": 11.0}, "TASK, a meta-GGA made for band gaps": {"k_mesh": "3×3×3, through Γ", "spin": "It was run without spin.", "outcome": "It gives no free carriers.", "undoped_gap_eV": 2.894, "gap_change_eV": -0.008, "conduction_edge": {"shift_eV": -0.002, "weight_kept_percent": 100, "on_the_dopant_percent": 1.5}, "valence_edge": {"shift_eV": 0.005, "weight_kept_percent": 99, "on_the_dopant_percent": 0.0}, "gap_between_the_cell's_filled_and_empty_bands_at_the_k_points_run_eV": 2.87, "conduction_band_at_the_level_that_one_electron_for_each_dopant_would_reach": {"slope_over_the_undoped_band's": 1.0, "with_only_the_seven_nearest_put_down_to_the_array": 1.0, "with_the_array's_own_slowing": 1.0, "weight_kept_percent": 100, "on_the_dopant_percent": 1.2, "mostly_in_its_shell": "s", "on_the_replaced_atom_when_undoped_percent": 1.5}, "scattering_potential_for_electrons_eV_ang3": 18.0}, "LAK, a meta-GGA made for gaps and bonding": {"k_mesh": "3×3×3, through Γ", "spin": "It was run without spin.", "outcome": "It gives no free carriers.", "undoped_gap_eV": 2.267, "gap_change_eV": -0.018, "conduction_edge": {"shift_eV": -0.013, "weight_kept_percent": 100, "on_the_dopant_percent": 1.5}, "valence_edge": {"shift_eV": 0.005, "weight_kept_percent": 99, "on_the_dopant_percent": 0.0}, "gap_between_the_cell's_filled_and_empty_bands_at_the_k_points_run_eV": 2.235, "conduction_band_at_the_level_that_one_electron_for_each_dopant_would_reach": {"slope_over_the_undoped_band's": 1.0, "with_only_the_seven_nearest_put_down_to_the_array": 1.0, "with_the_array's_own_slowing": 1.0, "weight_kept_percent": 100, "on_the_dopant_percent": 1.2, "mostly_in_its_shell": "s", "on_the_replaced_atom_when_undoped_percent": 1.4}, "scattering_potential_for_electrons_eV_ang3": 11.0}, "no_result": {"HSE06": "It wasn't run in this cell."}, "agreement": "The methods agree on the number of free carriers. At the undoped lattice the gap narrows in r²SCAN and LAK, and changes by no more than 0.01 eV in TASK."}, "run_times": ["PBEsol relaxation of a doped cell in VASP, 6 runs (56 atoms): 183 to 776 s each on 8 vCPUs (Intel Xeon).", "r²SCAN relaxation of a doped cell in VASP, 3 runs (56 to 112 atoms): 920 to 4,936 s each on 32 vCPUs (AMD EPYC).", "r²SCAN bands of the doped cell in VASP (112 atoms): 3,805 s on 32 vCPUs (Intel Xeon).", "r²SCAN bands of the undoped cell in VASP (112 atoms): 1,622 s on 32 vCPUs (AMD EPYC).", "TASK bands of the doped cell in VASP (112 atoms): 2,486 s on 32 vCPUs (Intel Xeon).", "TASK bands of the undoped cell in VASP (112 atoms): 1,733 s on 32 vCPUs (Intel Xeon).", "LAK bands of the doped cell in VASP (112 atoms): 2,448 s on 32 vCPUs (AMD EPYC).", "LAK bands of the undoped cell in VASP (112 atoms): 1,839 s on 32 vCPUs (AMD EPYC).", "r²SCAN stress of the doped cell in VASP (112 atoms): 4,743 s on 32 vCPUs (AMD EPYC).", "r²SCAN stress of the undoped cell in VASP (112 atoms): 1,840 s on 32 vCPUs (Intel Xeon)."]}